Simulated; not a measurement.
{"formula": "Cs2NaYCl6", "space_group": "Fm-3m", "property": "electronic permittivity and Born charges", "method": {"name": "HSE06 perturbation theory, with the ions held, on the structure from r²SCAN+rVV10", "program": "dft", "known_error": "In our tests of HSE06 on 19 crystals without moments, the electronic permittivity was typically 2% from the measured one, and at worst 35% too low."}, "notes": ["The indices and the reflectance, at normal incidence, hold well below the gap and above the vibrations, and the polarisability is by Clausius and Mossotti's relation.", "Tensors have x along a and y in the plane of a and b, and a Born tensor is that of the atom at its site's listed position, with a row for each direction of the field.", "The structure's stability wasn't tested in HSE06.", "The remaining notes are on the crystal's structure and ground state.", "The gap of a halide in r²SCAN+rVV10 is typically 25 to 35% too narrow, by our tests."], "values": {"electronic_permittivity": 2.66, "refractive_index": 1.63, "principal_refractive_indices": [1.63, 1.63, 1.63], "birefringence": 0.0, "reflectance_below_the_gap": 0.057, "electronic_polarisability_Å3_per_formula_unit": 25.6, "electronic_permittivity_tensor": [[2.66, 0, 0], [0, 2.66, 0], [0, 0, 2.66]], "born_charges_e": [{"site": "Cs", "mean": 1.32}, {"site": "Na", "mean": 1.25}, {"site": "Y", "mean": 3.37}, {"site": "Cl", "mean": -1.21, "tensor": [[-1.83, 0, 0], [0, -0.9, 0], [0, 0, -0.9]]}]}, "structure": {"cell": {"a": 10.64}, "sites": [["Cs", "8c", 0.25, 0.25, 0.25], ["Na", "4a", 0, 0, 0], ["Y", "4b", 0.5, 0.5, 0.5], ["Cl", "24e", 0.254, 0, 0]], "relaxed_in": "r²SCAN+rVV10", "starting_structure": "a measured one from the Crystallography Open Database"}, "ground_state": {"method": "r²SCAN+rVV10", "program": "dft", "energy_above_hull_meV_per_atom": 0, "magnetic_order": "none"}, "run_times": {"this_property": ["HSE06 single point (10 atoms, 2×2×2 k-mesh): 7 s on 16 vCPUs (AMD EPYC).", "HSE06 DFPT permittivity and Born charges with their ground state (10 atoms, 2×2×2 k-mesh, further k-points of its own for the field's response): 16 s on 16 vCPUs (Intel Xeon).", "Together these used 6.1 vCPU-minutes."]}}